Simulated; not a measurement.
{"formula": "BaRhPdBi2", "space_group": "P2_1/m", "property": "optical response and colour of a metal", "method": {"name": "r²SCAN+rVV10", "program": "dft", "known_error": "In our tests on 21 metals, its reflectance near 633 nm missed the measured one by 4 percentage points in the median, but by 19 to 28 in copper, TiN and AuAl₂, and in an earlier test by 38 in VN."}, "notes": ["The spectrum is that of independent particles, without local fields or spin–orbit coupling. The free electrons' damping isn't calculated, but taken as 0.1 eV. The transitions between bands are smeared by 0.1 eV, and their lifetimes, which would smooth peaks and dips, are left out.", "A reflectance is a flat surface's at normal incidence, and the colour is that of its mirror reflection in daylight. They and ε are means over polarisations. The film is free-standing and has that mean ε, and the sunlight is AM1.5G. The sphere is far smaller than the wavelength, and a value for a range is a mean over photon energy. The dip is the lowest clear local minimum from 390 to 750 nm, and its place is only rough.", "The lowest plasmon is taken as the first energy at which ε₁ rises through zero with an ε₂ under 2, or under 5 if that zero is sharp. The strongest peak of energy loss can lie far higher. Over 8 eV ε₁ often grazes zero, so the plasmon can be many eV wide, and another zero could have counted. Its energy hasn't been tested against measurement."], "values": {"unscreened_plasma_energy_of_free_electrons_eV": 3.96, "least_unscreened_plasma_energy_over_polarisations_eV": 2.89, "polarisation_of_plasmon_and_onset": "in the direction in which the crystal conducts best", "lowest_plasmon_eV": 10.74, "interband_onset_eV": null, "reflectance_percent": {"450 nm": 30, "550 nm": 42, "633 nm": 51, "650 nm": 53}, "permittivity_at_633_nm": {"ε1": -3.4, "ε2": 8.2}, "dip_in_reflectance": {"wavelength_nm": 430, "reflectance_percent": 30}, "interband_ε2": {"0.5 eV": 51, "0.75 eV": 40, "1 eV": 31, "1.25 eV": 23, "1.5 eV": 15, "2 eV": 7.9, "3 eV": 7.2, "5 eV": 7.5}, "plasmonic_quality_−ε1/ε2_at_633_nm": 0.42, "colour_CIELAB": {"L*": 71, "a*": 4, "b*": 15, "C*": 16}, "sunlight_absorbed_by_an_opaque_piece_percent": 44, "daylight_through_a_10_nm_film_percent": 50, "width_of_hyperbolic_range_eV": 0.0, "absorption_of_a_small_sphere_in_water_um2_per_um3": {"400 to 700 nm": 26, "700 to 1350 nm": 7.4}, "mean_interband_ε2_from_800_to_2500_nm": 31}, "structure": {"cell": {"a": 4.92, "b": 4.872, "c": 10.545, "beta": 91.39}, "sites": [["Ba", "2e", 0.24, 0.25, 0.2451], ["Rh", "2e", 0.2571, 0.25, 0.6184], ["Pd", "2e", 0.8034, 0.25, 0.0012], ["Bi", "2e", 0.2861, 0.25, 0.8748], ["Bi", "2e", 0.7516, 0.25, 0.5006]], "relaxed_in": "r²SCAN+rVV10", "starting_structure": "a calculated one, made by putting other elements into a structure from the Materials Project or the Crystallography Open Database and relaxing it with the learned potential PET-OMat"}, "ground_state": {"method": "r²SCAN+rVV10", "program": "dft", "energy_above_hull_meV_per_atom": 0, "magnetic_order": "none"}, "notes_on_the_results": {"notes": ["The free electrons' plasma energy is 3.96 eV (4.4 along b, 4.4 along a and 2.9 along c). The plasmon is given for light polarised in the direction in which the crystal conducts best. That polarisation's ε₁ first rises through zero at 2.08 eV, but with an ε₂ of 7.4 that is too damped to count as a plasmon. The lowest zero that is sharp, or has little loss, is the plasmon at 10.74 eV.", "Up to 8 eV, the mean ε₂ of the transitions between bands has a local peak of 9.4 at 3.7 eV. For light polarised in the direction in which the crystal conducts best, the ε₂ of the transitions between bands is already over 1 at 0.3 eV, the lowest energy that is looked at, so no onset is given. A clear window, in which it stays under 1 just above the plasmon, is looked for only where the plasmon lies under 5 eV.", "At 633 nm, by axis, ε is −7.4 + 7.0i perpendicular to the ab plane, −1.5 + 7.6i along b and −1.2 + 9.9i along a. Depending on the polarisation, the reflectance runs from 43 to 65%, a contrast of 23 points by the unrounded values.", "Between 0.5 and 5 eV, a small sphere of it in water absorbs with its most prominent peak at 2.38 eV, where its cross-section for each volume is 34 μm² per μm³ and ε is −2.6 + 4.2i for the polarisation that absorbs most. By 5 eV that cross-section has risen further, to 61. The sphere's plasmon needs ε₁ near −3.5 and a small ε₂.", "From 4.91 eV to 6.61 eV, ε₁ is negative for one polarisation and positive for another, and that is the widest of several such stretches. But to count as hyperbolic it has to be larger in size than ε₂ in both, and no such range is 0.05 eV wide. Within that stretch it comes nearest at 5.44 eV, where ε is −1.0 + 6.1i along a and 0.92 + 5.7i perpendicular to the ab plane."]}, "run_times": {"this_property": ["r²SCAN+rVV10 single point with independent-particle optics (10 atoms, 252 k-points, 126-point k-mesh for the optics, 178 bands, k·p interpolation between the k-points): 54 s on 16 vCPUs (AMD EPYC)."]}}